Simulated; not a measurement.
{"formula": "SrPd4Te2", "space_group": "P4_2/mnm", "property": "Bader charges", "method": {"name": "r²SCAN, with Bader's analysis of the density", "program": "our DFT code", "known_error": "In our tests on over 100 crystals, our DFT code's and VASP's mean charges of an element differed by 0.01 e in the median, and by about 0.3 e at most, in perchlorates, where our DFT code's match a calculation with all the electrons."}, "notes": ["A Bader charge is not an oxidation state: in a salt it's usually smaller, and in an alloy it also counts how the atoms share the space.", "Our own script averages the atoms' charges, and gives any maximum of the density on a bond between two like atoms of a non-metal or metalloid to those atoms.", "Electrons between the atoms, as in an electride, count as an atom's unless the density has a maximum there.", "The values leave out spin–orbit coupling."], "structure": {"cell": {"a": 8.106, "c": 4.367}, "sites": [["Sr", "2a", 0, 0, 0], ["Pd", "8i", 0.1415, 0.6012, 0], ["Te", "4f", 0.2808, 0.2808, 0]], "relaxed_in": "r²SCAN", "starting_structure": "a calculated one from the Alexandria database"}, "values": {"mean_charges_e": {"Sr": 1.42, "Pd": -0.22, "Te": -0.27}, "mean_basin_volumes_Å3": {"Sr": 18.3, "Pd": 18.5, "Te": 25.6}}, "ground_state": {"method": "r²SCAN", "program": "our DFT code", "energy_above_hull_meV_per_atom": 47, "magnetic_order": "none"}, "run_times": {"this_property": ["Our DFT code, r²SCAN single point with Bader charges (14 atoms, 300 k-points): 26 s on 4 vCPUs (AMD EPYC)."]}}